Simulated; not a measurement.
{"formula": "LiLaTe", "space_group": "P-6m2", "property": "orbital make-up of the electronic states", "method": {"name": "r²SCAN+rVV10, with Löwdin's projections of the states", "program": "our DFT code", "known_error": "In our tests on 61 crystals, our DFT code and VASP agreed within 0.05 eV on a centre and 1 point on a share nine times in ten, but another choice of orbitals often changes a share by 10 to 60% of itself, and typically moves a centre by 0.1 eV, or by 0.3 for an early metal's d and 0.7 for a metal's p."}, "notes": ["Our DFT code projects the states on free atoms' orbitals, made orthogonal by Löwdin's method, and our own script averages over energy, so counts and shares are approximate.", "A shell's centre is the mean energy of the middle 80% of its filled states, over all its element's atoms, and its marks are the means around their 10% and 90% points. Its count includes its share of the bonds, so a formally empty shell has one too.", "Energies are from the Fermi level, and states are counted down to −12 eV, or −17 for La 5d, Te 5s and Te 5p. A shell may have gaps between its marks, so its centre is a mean and needn't be a level. Weight in a distant band can pull a mark far out, and the centre too.", "Densities of states are of both spins, and are converged to about 5%, except beside narrow peaks and in dips. Those at the Fermi level are averaged over about 0.1 eV, so beside a steep edge they take in its tail.", "The rest of the states lies in shells that aren't named, such as most elements' outer s, or in no orbital, as between the atoms. Most metals' empty p shells aren't projected on, so their neighbours' counts and shares take in part of that weight.", "The d shell of La is wide enough to take in part of the neighbours' states, so its weight in the filled states and at the Fermi level can be too high.", "The f shell of La is empty in the free atom, so its count is mixed in from other states, and its weight in the filled states and at the Fermi level depends much on the projection.", "These states are calculated without spin–orbit coupling, which would split Te 5p."], "caution": "The crystal's structure or ground state is in some doubt; see the notes after the results.", "values": {"filled_shells": {"La 5d": {"electrons_per_atom": 2.5, "centre_eV": -2.39, "lower_mark_eV": null, "upper_mark_eV": -0.7}, "La 4f": {"electrons_per_atom": 0.1, "centre_eV": -2.63, "lower_mark_eV": -4.9, "upper_mark_eV": -0.6}, "Te 5s": {"electrons_per_atom": 1.6, "centre_eV": -12.88, "lower_mark_eV": -13.0, "upper_mark_eV": -12.8}, "Te 5p": {"electrons_per_atom": 4.5, "centre_eV": -4.61, "lower_mark_eV": -5.5, "upper_mark_eV": -3.9}}, "states_at_the_fermi_level_per_eV_per_atom": 0.09, "mean_states_per_eV_per_atom_in_ranges_from_the_fermi_level": {"−1.5 to 0 eV": 0.44, "−0.3 to 0 eV": 0.041, "0 to 0.3 eV": 0.61, "0 to 1.5 eV": 3.13}, "shares_at_the_fermi_level_percent": {"La 5d": 67, "La 4f": 15, "Te 5p": 3, "Te 5s": 1, "the rest": 14}, "states_at_the_fermi_level_per_eV_per_atom_of_its_element": {"La 5d": 0.18, "La 4f": 0.04, "Te 5s": 0.003, "Te 5p": 0.008}}, "structure": {"cell": {"a": 4.509, "c": 4.332}, "sites": [["Li", "1a", 0, 0, 0], ["La", "1d", "1/3", "2/3", 0.5], ["Te", "1e", "2/3", "1/3", 0]], "relaxed_in": "r²SCAN+rVV10", "starting_structure": "a calculated one from the Alexandria database"}, "ground_state": {"method": "r²SCAN+rVV10", "program": "our DFT code", "energy_above_hull_meV_per_atom": 9, "magnetic_order": "none"}, "notes_on_the_results": {"notes": ["Part of La 5d lies far down, among the s bands, which pull its lower mark down to −7.1 eV, so that isn't given as a value.", "Within 1.5 eV of the Fermi level the density of states, per eV and atom and averaged over about 0.1 eV, is highest (9.07) at +1.30 eV. It stays above half of that from +1.07 to +1.48 eV. Within 1.5 eV of the Fermi level it is lowest (0.041) at −0.10 eV.", "The remaining notes are on the crystal's structure and ground state.", "The ground state's bands, in r²SCAN+rVV10, touch or overlap only slightly, and that functional can close a real gap."]}, "run_times": {"this_property": ["Our DFT code, r²SCAN+rVV10 single point with density of states (3 atoms, 648 k-points, 4,335-point k-mesh for the density of states): 12 s on 4 vCPUs (AMD EPYC)."]}}